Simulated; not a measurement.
{"formula": "Fe2CoIr3", "space_group": "Cmmm", "property": "electric field gradients and quadrupole couplings", "method": {"name": "r²SCAN", "program": "dft", "known_error": "These runs use the DFT code's usual PAW data, as the ground state did."}, "notes": ["The gradients are for atoms at rest. Vzz is the tensor's principal value of largest size. A coupling is the size of eQVzz/h, for the isotope's tabulated quadrupole moment Q (Stone, IAEA, INDC(NDS)-0833, 2021). A site's number counts its element's sites in the structure's order.", "Spin–orbit coupling is left out, which can move the gradients at and beside Ir. In our tests it moved some heavy elements' by next to nothing, and Bi's in Bi₂Se₃ by over half.", "The gradients are those of the magnetic state, whose order, uneven filling of the orbitals or slight distortion can give a site a gradient or an asymmetry that the structure's symmetry forbids. Where it makes a site's atoms differ, the largest is given. An NQR line leaves out the hyperfine field of that order, which would split it.", "The remaining notes are on the crystal's structure and ground state.", "r²SCAN puts the magnetic metals Cr, Fe and Co too low in energy beside many of their compounds, so one that has been made can seem unstable, most of all where that element is among its competing phases.", "r²SCAN can give a metal moments that are too large, or that the real one lacks, and can choose the wrong order."], "caution": "Some of these results are doubtful; see the notes after them.", "structure": {"cell": {"a": 4.228, "b": 12.681, "c": 5.915}, "sites": [["Fe", "2a", 0, 0, 0], ["Fe", "2d", 0, 0, 0.5], ["Fe", "4i", 0, 0.3335, 0], ["Co", "4j", 0, 0.3331, 0.5], ["Ir", "4l", 0, 0.5, 0.2506], ["Ir", "8n", 0, 0.167, 0.2513]], "relaxed_in": "r²SCAN", "starting_structure": "a calculated one from the Alexandria database"}, "values": {"sites": {"Fe1": {"Vzz_1e21_V_per_m2": 0.1, "asymmetry": 0.14}, "Fe2": {"Vzz_1e21_V_per_m2": 0.23, "asymmetry": 0.21}, "Fe3": {"Vzz_1e21_V_per_m2": -0.28, "asymmetry": 0.27}, "Co": {"Vzz_1e21_V_per_m2": -14.4, "asymmetry": 0.01, "isotope": "59Co", "quadrupole_coupling_size_MHz": 146, "highest_NQR_line_MHz": 31.3}, "Ir1": {"Vzz_1e21_V_per_m2": -1.31, "asymmetry": 0.66, "Vzz_axis": "along c", "isotope": "191Ir", "quadrupole_coupling_size_MHz": 25.9, "highest_NQR_line_MHz": 13.9}, "Ir2": {"Vzz_1e21_V_per_m2": -1.4, "asymmetry": 0.17, "Vzz_axis": "along c", "isotope": "191Ir", "quadrupole_coupling_size_MHz": 27.6, "highest_NQR_line_MHz": 13.9}}}, "ground_state": {"method": "r²SCAN", "program": "dft", "energy_above_hull_meV_per_atom": 79, "magnetic_order": "antiferromagnetic"}, "notes_on_the_results": {"notes": ["The gradient at Ir1 and Ir2 is less sure than the known error says.", "At Fe1, Fe2, Fe3 and Co, a coarser mesh of k-points may change the gradient by up to a quarter, or by 0.04 × 10²¹ V/m² where it is small.", "The remaining notes are on the crystal's structure and ground state.", "The crystal's relaxation moved far from the starting structure."]}, "run_times": {"this_property": ["r²SCAN single point with electric field gradients (24 atoms, 616 k-points, spin-polarised): 2.2 min on 16 vCPUs (Intel Xeon).", "r²SCAN single point with electric field gradients on a coarser k-mesh as a check (24 atoms, 270 k-points, spin-polarised): 1.8 min on 16 vCPUs (Intel Xeon).", "Together these used 64 vCPU-minutes."]}}